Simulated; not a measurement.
{"formula": "MnPdRh2S8", "space_group": "P2/m", "property": "orbital make-up of the electronic states", "method": {"name": "r²SCAN, with Löwdin's projections of the states", "program": "our DFT code", "known_error": "In our tests on 61 crystals, our DFT code and VASP agreed within 0.05 eV on a centre and 1 point on a share nine times in ten, but another choice of orbitals often changes a share by 10 to 60% of itself, and typically moves a centre by 0.1 eV, or by 0.3 for an early metal's d and 0.7 for a metal's p."}, "notes": ["Our DFT code projects the states on free atoms' orbitals, made orthogonal by Löwdin's method, and our own script averages over energy, so counts and shares are approximate.", "A shell's centre is the mean energy of the middle 80% of its filled states, over all its element's atoms, and its marks are the means around their 10% and 90% points. Its count includes its share of the bonds, so a formally empty shell has one too.", "Energies are from the Fermi level, and states are counted down to −12 eV, or −17 for S 3p. A shell may have gaps between its marks, so its centre is a mean and needn't be a level. Weight in a distant band can pull a mark far out, and the centre too.", "Densities of states are of both spins, and are converged to about 5%, except beside narrow peaks and in dips. Those at the Fermi level are averaged over about 0.1 eV, so beside a steep edge they take in its tail.", "The rest of the states lies in shells that aren't named, such as most elements' outer s, or in no orbital, as between the atoms. Most metals' empty p shells aren't projected on, so their neighbours' counts and shares take in part of that weight.", "The remaining notes are on the crystal's structure and ground state.", "Without a U, r²SCAN can turn an insulating sulfide or selenide with moments into a metal, as r²SCAN did GaV₄S₈ in our tests, though most such metals had no gap in HSE06 either.", "r²SCAN can give a metal moments that are too large, or that the real one lacks, and can choose the wrong order."], "values": {"filled_shells": {"Mn 3d": {"electrons_per_atom": 5.3, "centre_eV": -3.47, "lower_mark_eV": -5.5, "upper_mark_eV": -1.3}, "Pd 4d": {"electrons_per_atom": 9.0, "centre_eV": -3.34, "lower_mark_eV": -5.9, "upper_mark_eV": -1.2}, "Rh 4d": {"electrons_per_atom": 8.0, "centre_eV": -3.37, "lower_mark_eV": -6.4, "upper_mark_eV": -1.5}, "S 3p": {"electrons_per_atom": 4.3, "centre_eV": -5.29, "lower_mark_eV": -8.2, "upper_mark_eV": -2.0}}, "states_at_the_fermi_level_per_eV_per_atom": 0.49, "mean_states_per_eV_per_atom_in_ranges_from_the_fermi_level": {"−1.5 to 0 eV": 0.33, "−0.3 to 0 eV": 0.55, "0 to 0.3 eV": 0.44, "0 to 1.5 eV": 0.5}, "shares_at_the_fermi_level_percent": {"S 3p": 41, "Rh 4d": 26, "Pd 4d": 18, "Mn 3d": 5, "the rest": 11}, "states_at_the_fermi_level_per_eV_per_atom_of_its_element": {"Mn 3d": 0.32, "Pd 4d": 1.03, "Rh 4d": 0.76, "S 3p": 0.3}}, "structure": {"cell": {"a": 4.719, "b": 7.374, "c": 5.886, "beta": 89.55}, "sites": [["Mn", "1a", 0, 0, 0], ["Pd", "1b", 0, 0.5, 0], ["Rh", "2l", 0.5, 0.2504, 0.5], ["S", "2m", 0.1877, 0, 0.3997], ["S", "2n", 0.1857, 0.5, 0.4017], ["S", "4o", 0.3297, 0.2528, 0.884]], "relaxed_in": "r²SCAN", "starting_structure": "a calculated one from the Alexandria database"}, "ground_state": {"method": "r²SCAN", "program": "our DFT code", "energy_above_hull_meV_per_atom": 137, "magnetic_order": "ferrimagnetic"}, "notes_on_the_results": {"notes": ["Within 1.5 eV of the Fermi level the density of states, per eV and atom and averaged over about 0.1 eV, is highest (0.62) at +0.95 eV. Within 1.5 eV of the Fermi level it is lowest (0.11) at the lower end of that range."]}, "run_times": {"this_property": ["Our DFT code, r²SCAN single point with density of states (12 atoms, 240 k-points, 1,386-point k-mesh for the density of states, spin-polarised): 2.0 min on 16 vCPUs (Intel Xeon)."]}}